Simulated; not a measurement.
{"film": "amorphous Ga–Zn oxide (Ga:Zn = 1:2)", "defect": "an oxygen vacancy", "series": "Oxygen vacancies in amorphous Ga–Zn oxide (Ga:Zn = 1:2), from site to site", "method": "Plane-wave PAW DFT in our DFT code, at the one k-point (¼, ¼, ¼) and at the film's own fixed lattice. r²SCAN found the structures, with the middle of a smooth cutoff at 330 eV in the searches and then at 540 eV. HSE06, DD-PBE0 and HISS are single points at those structures, at 510 eV. DD-PBE0 has 1/ε∞ = 0.302 of exact exchange, by the film's calculated ε∞, and HISS is a double range-separated hybrid. An even number of electrons was relaxed without spin, and then tested for a lower magnetic state in r²SCAN, but in the hybrids only at saddles with a narrow gap. \"HSE06, relaxed\" is no single point, but has each structure converged again in HSE06. At each charge DFT relaxed starting structures about the site, and for a full shell that stayed there a learned potential proposed more. The lowest form at the site was taken, which needn't be the lowest in the cell. Where hops were searched, it then settled, step by step, into any lower minimum that it reaches with its electrons kept, either over less than 0.2 eV or, if that minimum is no hop away, by a way no higher than its lowest hop. Values are for the settled form unless they say otherwise. A vacancy lies at that O site of the perfect film which is left over when all O are matched to those by the least movement, so it can move while trapped electrons stay on some of the same metals. An ionised one often settles at another site, and its main level then includes that move. Annealing, which wasn't done, would let an ionised one find lower sites and the glass close up further about it, and so raise its levels. A formation energy has the Fermi level at the conduction edge, counts O from ½O₂ and H from ½H₂ at rest, and has Kumagai and Oba's correction for a charge's images. A level (q/q′) is the Fermi level at which those charges tie. Levels are counted from the same method's conduction edge in the perfect cell, with its atoms at rest, so a negative one is in the gap and a positive one in the band. That edge is at Γ, from a 2×2×2 mesh. Electrons that spread over more than a quarter of the atoms are the band's, and give no value. Atoms' shares and charges, lengths and harmonic wavenumbers are r²SCAN's. A free energy adds the ideal gas and three modes for each atom that comes or goes, and no other change in the film's vibrations or edges. To see whether the glass itself had relaxed, each full shell's form was undone, with any missing O put back in the best of up to 25 holes. A form one hop away wasn't, and may include such a gain. It's the end of one of the lowest few hops, and others may end lower. In, Ga and Zn count as bonded to O within 2.65, 2.35 and 2.5 Å, and to H within 2.45, 2.2 and 2.25. A bond to O is broken or made if it passes that by 0.15 Å on both sides. Coordinates are in Å from the O, the vacant site, the H or the middle of two H.", "film's_making": "The film is modelled by 7 cubic, periodic and stoichiometric cells of 156 atoms, with no surface and no hydrogen of their own. A learned potential cooled each from a melt, at 30 K/ps from 1,900 to 700 K, at no pressure. Most compositions were cooled more slowly, but those like this one then tend to crystallise. 1 more of this film's cells was dropped for beginning to crystallise. r²SCAN relaxed the cells to zero pressure, though a cube keeps a shear stress of about 1 GPa, and aged them: it put a vacancy (neutral, and +2) or a proton at each O, or a hydride beside each metal atom, relaxed, undid that and relaxed again, and kept any form that was over 0.04 eV lower with no O–O or metal–metal bond. A wider search can still find lower ones. A sputtered or ALD film isn't made so, and its structure may differ.", "known_errors": "At 34 sites r²SCAN's search was repeated with twice the effort and another seed. Of their 60 forms, 49 kept their energy within 0.05 eV. Seven came out lower, by up to 0.4 eV (about 30% of r²SCAN's gap), and four higher, by up to 0.75. Forms in five compositions were relaxed again in cells eight times as large, in r²SCAN at the lower cutoff and with no new search. Some bare vacancies then gave their electrons to the band, and fell by 0.4 to 1.5 eV (30% of r²SCAN's gap or more), so the small cell can hold forms that a film wouldn't. They were all three neutral ones whose filled level lay within 0.3 eV of the conduction edge, three of 13 from there to 0.7, and seven of nine at +1 within 0.6, but none of 13 deeper forms. With electrons kept at the defect, 39 levels moved by 0.05 eV (root mean square; 4% of that gap), and 81 formation energies by 0.06, but 20 others, in which more than five atoms move over 0.5 Å, by 0.18 (15%). At the same structures, 16 r²SCAN levels differed in VASP by 0.04 eV, and 40 formation energies by 0.07 (root mean squares; 3 and 5% of the gap). From each method's conduction edge, 29 levels lay on average 0.57 eV higher in r²SCAN than in the RPA with G₀W₀'s edge, and 0.40 higher in HSE06 (19 and 14% of G₀W₀'s gap). DD-PBE0's and HISS's differed from the RPA's by 2 and 5% of it (root mean squares), though their gaps are 17% wider. Where the ionised vacancy barely stays at its site, how far it settles depends on the search. ", "lab_check": "We found no measured thermodynamic level or formation energy of this defect in an amorphous film, so those and their trends with composition are unchecked. In crystalline ZnO, each method makes the vacancy deep, with no stable +1 charge, as is observed. Its filled level's depth there was 32% (1.0 eV) less than its absorption peak's energy in HSE06, which misses our bar of 0.8 eV, and 9 to 11% less in DD-PBE0 and HISS. With no bar set, 53 neutral vacancies' filled levels in amorphous InGaZnO₄ were compared with the mean optical depths of states in two sorts of transistor, which were put down to vacancies only by comparison with DFT. On average HSE06's were 17 and 31% too shallow, DD-PBE0's 36 and 13% too deep, and HISS's within 15%. HSE06's gap of amorphous InGaZnO₄ is 21% under measured ones, and DD-PBE0's and HISS's are 8 to 9% over.", "cell": {"atoms": "Ga24 Zn48 O84", "side_Å": 12.45, "film's_density_g/cm³": 5.14}, "site": "cell 2, site 108 (Ga2Zn2), an O that was chosen at random, apart from its cell's others", "that_O_in_the_perfect_film": {"its_metals_(and_how_many_O_each_has)": "Ga at 1.87 Å (4 O), Ga at 1.93 Å (4 O), Zn at 2.01 Å (4 O), Zn at 2.18 Å (4 O)", "Bader_charge_e": -1.31, "electron's_potential_energy_over_the_mean_at_O_eV": -0.9, "atoms_within_3.5_Å_xyz": "O 0.00 0.00 0.00; Ga 1.29 1.32 -0.31; Ga 0.06 -0.27 1.91; Zn -1.85 -0.01 -0.78; Zn 0.45 -1.93 -0.91; O -1.25 -1.54 2.07; O 2.87 0.37 -0.36; O -0.57 1.41 2.52; O 1.76 -0.62 2.39; O -1.46 1.09 -2.42; O 0.96 -2.83 0.72; O 1.26 2.21 -1.89; O 1.46 2.67 1.00; O -2.96 1.30 0.25; O 1.62 -1.50 -2.38; O -1.25 -2.63 -1.49"}, "cell's_gap_eV": {"r²SCAN": 1.56, "HSE06": 2.76, "DD-PBE0": 3.97, "HISS": 3.69, "HSE06, relaxed": 2.79}, "calculated_static_permittivity_in_the_correction": 10.6, "charges": [{"charge": "+2", "starting_structures": "29, of which 3 went to another place or bonding", "film's_change": {"furthest_move": "Zn by 1.41 Å", "move_over_0.5_Å": "4 Zn, 5 O and 1 Ga", "bonds_broken": "4 Zn–O", "bonds_made": "2 Ga–O and 4 Zn–O"}, "atoms_within_3.5_Å_xyz": "Ga 1.07 1.64 -0.61; O -0.62 1.54 -1.57; O 2.25 0.23 -0.31; Zn -2.17 -1.06 0.11; O -1.24 -1.46 1.89; Zn 0.51 -2.46 -1.19; O -2.78 0.96 0.32; Ga 0.21 -0.37 2.93; O -0.49 1.34 2.60; O -1.43 -2.34 -1.38; O 0.98 -2.86 0.62; O 1.34 2.78 0.89; O 1.86 -0.80 2.57; O 1.50 -1.51 -2.54; Zn -2.00 2.37 1.41", "formation_energy_eV": {"r²SCAN": 4.67, "HSE06": 5.05, "DD-PBE0": 6.21, "HISS": 6.37, "HSE06, relaxed": 5.07}, "of_which_the_images'_correction_in_r²SCAN_eV": 0.48, "a_lower_form_one_hop_away": {"hop": "the vacancy moves", "barrier_in_r²SCAN_eV": 0.57, "formation_energy_eV": {"r²SCAN": 3.47, "HSE06": 3.77, "DD-PBE0": 4.84, "HISS": 4.84, "HSE06, relaxed": 3.77}}}, {"charge": "+1", "starting_structures": "9, of which 1 gave electrons to the conduction band", "trapped_electrons": {"of_the_highest_filled_level": "Ga with 3 O has 39% (and gains 0.55 e)"}, "film's_change": {"furthest_move": "Zn by 1.19 Å", "move_over_0.5_Å": "4 Zn, 2 Ga and 5 O", "bonds_broken": "1 Ga–O and 3 Zn–O", "bonds_made": "2 Ga–O and 6 Zn–O"}, "trapped_electrons'_Kohn–Sham_level_eV": {"r²SCAN": -0.59, "HSE06": -1.19, "DD-PBE0": -2.25, "HISS": -1.78, "HSE06, relaxed": -1.21}, "formation_energy_eV": {"r²SCAN": 4.43, "HSE06": 4.56, "DD-PBE0": 5.18, "HISS": 5.37, "HSE06, relaxed": 4.57}, "of_which_the_images'_correction_in_r²SCAN_eV": 0.11}, {"charge": "0", "starting_structures": "35, of which 6 gave electrons to the conduction band", "trapped_electrons": {"of_the_highest_filled_level": "Ga with 3 O has 18% (and gains 0.67 e), Ga with 3 O has 14% (and gains 0.53 e)", "closest_of_those_metals": "Ga–Ga at 2.42 Å, against 3.00 in the perfect film"}, "film's_change": {"furthest_move": "Zn by 1.30 Å", "move_over_0.5_Å": "6 Zn, 1 Ga and 5 O", "bonds_broken": "1 Ga–O and 5 Zn–O", "bonds_made": "1 Ga–O and 8 Zn–O"}, "atoms_within_3.5_Å_xyz": "Ga 0.21 -0.08 1.62; Ga 1.09 1.32 -0.15; O -1.26 -1.39 1.78; Zn -2.43 -0.89 -0.02; O -2.41 1.04 0.10; Zn 0.44 -2.47 -1.19; O 2.82 0.54 -0.34; O 1.75 -0.69 2.38; O -0.47 1.46 2.62; O 1.08 2.30 -1.71; O 0.96 -2.85 0.61; O -1.49 -2.41 -1.33; O 1.47 -1.39 -2.40; Zn -1.86 2.38 1.36; O 1.48 2.85 1.05", "trapped_electrons'_Kohn–Sham_level_eV": {"r²SCAN": -1.16, "HSE06": -1.98, "DD-PBE0": -3.08, "HISS": -2.66, "HSE06, relaxed": -1.95}, "formation_energy_eV": {"r²SCAN": 4.03, "HSE06": 3.86, "DD-PBE0": 4.0, "HISS": 4.37, "HSE06, relaxed": 3.85}, "a_lower_form_one_hop_away": {"hop": "the vacancy moves", "barrier_in_r²SCAN_eV": 2.08, "formation_energy_eV": {"r²SCAN": 3.32, "HSE06": 3.18, "DD-PBE0": 3.32, "HISS": 3.7, "HSE06, relaxed": 3.18}}}], "level_(+2/0)_from_the_conduction_edge_eV": {"r²SCAN": -0.32, "HSE06": -0.59, "DD-PBE0": -1.11, "HISS": -1.0, "HSE06, relaxed": -0.61}, "that_level_with_the_lower_forms_one_hop_away_eV": {"r²SCAN": -0.07, "HSE06": -0.29, "DD-PBE0": -0.76, "HISS": -0.57, "HSE06, relaxed": -0.3}, "stable_charge_at_the_conduction_edge,_before_any_hop": {"r²SCAN": "0", "HSE06": "0", "DD-PBE0": "0", "HISS": "0", "HSE06, relaxed": "0"}, "those_methods_agree_on_it": true, "levels_with_every_charge_at_the_chosen_site_eV": {"(+2/+1)": {"r²SCAN": -0.24, "HSE06": -0.49, "DD-PBE0": -1.03, "HISS": -1.0, "HSE06, relaxed": -0.51}, "(+1/0)": {"r²SCAN": -0.4, "HSE06": -0.7, "DD-PBE0": -1.19, "HISS": -1.0, "HSE06, relaxed": -0.71}}, "correlation_energy_U_there,_the_second_electron's_level_less_the_first's_eV": {"r²SCAN": -0.16, "HSE06": -0.21, "DD-PBE0": -0.15, "HISS": 0.0, "HSE06, relaxed": -0.21}, "notes": ["At charge +2, the film doesn't go back once the defect is undone, but in r²SCAN stays 0.06 eV over where it began.", "At charge +1, in r²SCAN, the highest filled level lies over the conduction edge or within 0.6 eV of it, so in a larger cell the band may take its electrons.", "At charge 0, the film doesn't go back once the defect is undone, but in r²SCAN stays 0.10 eV over where it began."], "note_on_the_runs": "A run of rough relaxations has up to four, with the time of all and the steps of the longest.", "run_times": ["rough r²SCAN relaxations of a search, in our DFT code, 55 runs (155 to 156 atoms): 60 to 3,180 s each on 4 vCPUs (AMD EPYC, Intel Xeon).", "relaxations with a learned potential, and not DFT, 2 runs (155 atoms): 5 s each on one shared H100.", "r²SCAN relaxation and single point, in our DFT code, 6 runs (155 to 156 atoms): 132 to 571 s each on 8 vCPUs (AMD EPYC, Intel Xeon).", "single points in HSE06, DD-PBE0, HISS, with the search for lower states, in our DFT code, 3 runs (155 atoms): 37 to 92 s each on one H100.", "HSE06 relaxation and single point, in our DFT code, 3 runs (155 atoms): 21 to 43 s each on one H100.", "the molecule O₂ in each method, in our DFT code (2 atoms): 43 s on one H200.", "r²SCAN force constants by finite differences, in our DFT code (156 atoms): 392 s on 8 vCPUs (Intel Xeon).", "single points in HSE06, DD-PBE0, HISS, with the search for lower states, in our DFT code (156 atoms): 1,598 s on 16 vCPUs (Intel Xeon).", "HSE06 relaxation and single point, in our DFT code (156 atoms): 1,850 s on 16 vCPUs (Intel Xeon).", "single points in r²SCAN, HSE06, DD-PBE0, HISS, with the search for lower states, in our DFT code (156 atoms): 100 s on one H100.", "single points in HSE06, with the search for lower states, in our DFT code (156 atoms): 37 s on one H100."]}